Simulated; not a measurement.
{"formula": "SrMg3SiN4", "space_group": "I4_1/a", "property": "electronic permittivity and Born charges", "method": {"name": "HSE06 perturbation theory, with the ions held, on the structure from r²SCAN", "program": "dft", "known_error": "In our tests of HSE06 on 19 crystals without moments, the electronic permittivity was typically 2% from the measured one, and at worst 35% too low."}, "notes": ["Those differ slightly, which adds to the error of any difference between the runs, and can by itself fail a check.", "The indices and the reflectance, at normal incidence, hold well below the gap and above the vibrations, and the polarisability is by Clausius and Mossotti's relation. A single permittivity is a mean over directions, and the single index and the reflectance follow from the mean electronic permittivity. The principal indices are listed lowest first, and the birefringence is their spread.", "Tensors have x along a and y in the plane of a and b, and a Born tensor is that of the atom at its site's listed position, with a row for each direction of the field. An element's sites are numbered in the structure's order.", "The structure's stability wasn't tested in HSE06.", "The remaining notes are on the crystal's structure and ground state.", "The gap in r²SCAN is typically 20 to 30% too narrow, by our tests."], "caution": "Some of these results are doubtful; see the notes after them.", "values": {"electronic_permittivity": 4.5, "refractive_index": 2.12, "principal_refractive_indices": [2.086, 2.139, 2.139], "birefringence": 0.053, "reflectance_below_the_gap": 0.129, "electronic_polarisability_Å3_per_formula_unit": 14.4, "electronic_permittivity_tensor": [[4.57, 0, 0], [0, 4.57, 0], [0, 0, 4.35]], "born_charges_e": [{"site": "Sr", "mean": 2.59, "tensor": [[2.7, -0.04, -0.09], [-0.06, 2.6, -0.11], [-0.04, -0.14, 2.46]]}, {"site": "Mg1", "mean": 1.81, "tensor": [[1.77, 0.04, -0.08], [0.07, 1.94, -0.23], [0, -0.3, 1.71]]}, {"site": "Mg2", "mean": 1.77, "tensor": [[1.69, -0.15, -0.09], [-0.1, 1.78, 0.17], [0, 0.22, 1.85]]}, {"site": "Mg3", "mean": 1.9, "tensor": [[1.88, 0.18, 0.13], [0.07, 1.97, 0.11], [-0.06, 0.08, 1.85]]}, {"site": "Si", "mean": 2.78, "tensor": [[2.74, -0.12, -0.02], [0.06, 2.7, -0.15], [0.01, 0, 2.9]]}, {"site": "N1", "mean": -2.69, "tensor": [[-2.63, -0.02, -0.44], [-0.15, -2.46, -0.18], [-0.35, -0.1, -2.99]]}, {"site": "N2", "mean": -2.7, "tensor": [[-2.75, -0.11, 0.48], [-0.09, -2.36, 0.05], [0.45, 0, -3.0]]}, {"site": "N3", "mean": -2.69, "tensor": [[-2.44, -0.34, -0.01], [-0.46, -3.23, -0.05], [0.11, -0.02, -2.39]]}, {"site": "N4", "mean": -2.76, "tensor": [[-2.73, -0.62, 0.02], [-0.52, -3.16, 0.04], [-0.04, 0.1, -2.38]]}]}, "structure": {"origin_choice": 2, "cell": {"a": 11.519, "c": 13.543}, "sites": [["Sr", "16f", 0.2393, 0.0113, 0.3248], ["Mg", "16f", 0.0032, 0.3898, 0.8204], ["Mg", "16f", 0.0213, 0.4104, 0.5604], ["Mg", "16f", 0.0264, 0.4044, 0.0621], ["Si", "16f", 0.0358, 0.427, 0.3064], ["N", "16f", 0.0436, 0.096, 0.4171], ["N", "16f", 0.0531, 0.0767, 0.2001], ["N", "16f", 0.0804, 0.0749, 0.6856], ["N", "16f", 0.0934, 0.086, 0.9485]], "relaxed_in": "r²SCAN", "starting_structure": "a measured one from the Crystallography Open Database"}, "ground_state": {"method": "r²SCAN", "program": "dft", "energy_above_hull_meV_per_atom": 0, "magnetic_order": "none"}, "notes_on_the_results": {"notes": ["The field's k-mesh was a little too coarse. So HSE06's response is corrected by two thirds of the change that r²SCAN shows from that mesh to a converged one, since HSE06's electronic permittivity changed by about that share in our tests. Uncorrected, the mean electronic permittivity is 4.44."]}, "run_times": {"this_property": ["HSE06 single point (72 atoms, 4 k-points): 74 s on 16 vCPUs (Intel Xeon).", "HSE06 DFPT permittivity and Born charges with their ground state (72 atoms, 4 k-points): 31 min on 32 vCPUs (Intel Xeon).", "r²SCAN DFPT permittivity and Born charges with their ground state (72 atoms, 4 k-points): 7.0 min on 16 vCPUs (Intel Xeon).", "r²SCAN DFPT permittivity and Born charges with their ground state (72 atoms, 16 k-points, further k-points of its own for the field's response): 1.7 min on 16 vCPUs (AMD EPYC).", "Together these used 19 vCPU-hours."]}}